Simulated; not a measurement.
{"formula": "BaSrZn2O2Se2", "space_group": "P3m1", "property": "point defect", "of": {"defect": "interstitial H"}, "method": {"name": "HSE06 supercell at one k-point, with the atoms held where r²SCAN left them after a search in PBEsol, and corrected for its size", "program": "VASP 6.6.1, with our DFT code for the band gap and the permittivities, and pydefect 0.10.1 for the correction", "known_error": "Hydrogen's levels were 0.09 eV from measured ones on average in eight semiconductors, though in wide gaps it came out deep where a shallow state is also seen."}, "notes": ["Charges from +1 to −1 were calculated, in a supercell of 56 atoms whose images lie 10.8 Å apart. There, at one mean-value k-point, away from Γ, VASP relaxed 13 defect structures with PBEsol, and then, with r²SCAN, the best at each charge that the defect held. A relaxation stops, often at its first step in the second functional, once it is predicted to gain under 4 meV more in the first or 8 meV in the second, and that gain is counted. One that runs out of steps may have up to 50 meV left. The size correction (after Kumagai and Oba) uses a static permittivity of 9.0 to 11.9 by axis.", "Only its likeliest places were calculated, so a lower one may have been missed. Only the nearest neighbours are listed, so longer bonds may be left out.", "The remaining notes are on the crystal's structure and ground state.", "The gap in r²SCAN is typically 20 to 30% too narrow, by our tests."], "caution": "Some of these results are doubtful; see the notes after them.", "values": {"host_band_gap_eV": 3.14, "stable_charges": [1, -1], "transition_levels": [{"charges": "+1/-1", "above_valence_band_eV": 2.64, "below_conduction_band_eV": 0.49}]}, "structure": {"cell": {"a": 4.091, "c": 12.048}, "sites": [["Ba", "1a", 0, 0, 0], ["Sr", "1b", "1/3", "2/3", 0.4996], ["Zn", "1c", "2/3", "1/3", 0.2891], ["Zn", "1c", "2/3", "1/3", 0.7716], ["O", "1c", "2/3", "1/3", 0.4456], ["O", "1c", "2/3", "1/3", 0.9285], ["Se", "1a", 0, 0, 0.6974], ["Se", "1b", "1/3", "2/3", 0.2145]], "relaxed_in": "r²SCAN", "starting_structure": "a calculated one from the Open Quantum Materials Database"}, "ground_state": {"method": "r²SCAN", "program": "our DFT code", "energy_above_hull_meV_per_atom": 24, "magnetic_order": "none"}, "notes_on_the_results": {"notes": ["VASP then ran HSE06 on four of the defect's structures and on the perfect cell, with the atoms held. Those are the states that were stable in r²SCAN or might become so, and the hybrid hasn't tested any other charge. The valence-band top is the perfect cell's highest level, moved by r²SCAN's step from its k-point to the true top, and the gap of 3.1 eV is HSE06's by our DFT code.", "As the Fermi level rises through the gap, the defect's charge goes from +1 to −1. (+1/−1) lies 2.64 eV above the valence-band top and 0.49 eV below the conduction-band bottom. It takes more than one electron at once (negative U), and there the charge 0 lies 0.47 eV higher by a hydrogen-like estimate.", "Counting from the valence-band top, the study from r²SCAN's energies, in the same gap, has (+1/−1) at 2.46 eV.", "At a charge of +1, it has 1 O at 0.97 Å. At a charge of −1, it has 1 Zn at 1.63 Å.", "HSE06 often makes so wide a gap too narrow, by a few tenths of an eV or, in the widest, by over 2 eV, so levels may lie further from one edge or both than is given, and one just inside the true gap may be missed."]}, "run_times": {"this_property": ["Our DFT code, r²SCAN single point (8 atoms, 72 k-points): 9 s on 4 vCPUs (AMD EPYC).", "Our DFT code, HSE06 single point (8 atoms, 72 k-points): 26 s on 16 vCPUs (AMD EPYC).", "Our DFT code, r²SCAN single point with band energies (8 atoms, 144 k-points, bands at 4 k-points): 9 s on 4 vCPUs (AMD EPYC).", "Our DFT code, r²SCAN DFPT Γ-point phonons, permittivity and Born charges with their ground state (8 atoms, 144 k-points, further k-points of its own for the field's response): 45 s on 16 vCPUs (AMD EPYC).", "pydefect, finite-size charge corrections, 19 runs: 2 to 4 s each on 4 vCPUs (AMD EPYC), summing to 56 s.", "Its runs, timed or not, include those on the perfect crystal, and the semilocal search for the defect's structures."]}}